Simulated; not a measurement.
{"formula": "InS", "space_group": "Pnnm", "property": "effective masses", "method": {"name": "r²SCAN without spin–orbit coupling or phonons, as the bare bands' conductivity masses, averaged over each edge's carriers at 300 K", "program": "The DFT code and BoltzTraP2 26.3.1", "known_error": "In our tests against HSE06 with spin–orbit coupling, r²SCAN's mean masses were 8% off for the electrons of 12 semiconductors and 13% off for the holes of nine, which were mostly too light."}, "notes": ["A carrier's mass is the harmonic mean over directions.", "The distance to the next band is the least at one k-point, among the states within 0.1 eV of the edge.", "Coordinates of k are in the reciprocal axes of the conventional cell.", "The remaining notes are on the crystal's structure and ground state.", "The gap in r²SCAN is typically 20 to 30% too narrow, by our tests."], "structure": {"cell": {"a": 4.707, "b": 10.658, "c": 3.963}, "sites": [["In", "4g", 0.124, 0.1194, 0], ["S", "4g", 0.042, 0.6553, 0]], "relaxed_in": "r²SCAN", "starting_structure": "a calculated one from the Materials Project"}, "values": {"electron_mass_mₑ": 0.39, "electron_masses_by_direction_mₑ": {"along b": 0.23, "along c": 0.51, "along a": 0.75}, "electron_density_of_states_mass_mₑ": 0.69, "effective_density_of_conduction_states_at_300_K_per_cm3": 1.4e+19, "conduction_bottom_at": "near k = (0, 0.28, 0)", "distance_to_the_next_conduction_band_eV": 0.48, "hole_mass_mₑ": 0.62, "hole_masses_by_direction_mₑ": {"along a": 0.38, "along c": 0.72, "along b": 1.2}, "hole_density_of_states_mass_mₑ": 1.1, "effective_density_of_valence_states_at_300_K_per_cm3": 2.7e+19, "valence_top_at": "near k = (0.34, 0, 0)", "distance_to_the_next_valence_band_eV": 0.51}, "measured": ["Measured: electron mass 0.4 m_e (orthorhombic)."], "ground_state": {"method": "r²SCAN", "program": "dft", "energy_above_hull_meV_per_atom": 0, "magnetic_order": "none"}, "notes_on_the_results": {"notes": ["The remaining notes are on the crystal's structure and ground state.", "The crystal's relaxation began in space group P2_1/c with 8 atoms in the primitive cell, and ended within 0.03 Å of the higher symmetry of space group Pnnm."]}, "run_times": {"this_property": ["r²SCAN single point with band energies, 2 runs (8 atoms, 48 k-points): 6 s (bands at 64 k-points) and 6 s (bands at 1 k-point) on 4 vCPUs (AMD EPYC).", "r²SCAN single point with band energies, 5 runs (8 atoms, 48 k-points): from 5 s (bands at 248 k-points) to 22 s (bands at 320 k-points) on 16 vCPUs, summing to 47 s.", "BoltzTraP2, band interpolation and Boltzmann transport (8 atoms, 4 bands, 741 irreducible k-points): 24 s on 4 vCPUs (AMD EPYC).", "Together these used 15 vCPU-minutes."]}}